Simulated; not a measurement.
{"formula": "Ag3Zn4Al4", "space_group": "P-1", "property": "optical response and colour of a metal", "method": {"name": "r²SCAN", "program": "dft", "known_error": "In our tests on 21 metals, its reflectance near 633 nm missed the measured one by 4 percentage points in the median, but by 19 to 28 in copper, TiN and AuAl₂, and in an earlier test by 38 in VN."}, "notes": ["The spectrum is that of independent particles, without local fields or spin–orbit coupling. The free electrons' damping isn't calculated, but taken as 0.1 eV. The transitions between bands are smeared by 0.1 eV, and their lifetimes, which would smooth peaks and dips, are left out.", "A reflectance is a flat surface's at normal incidence, and the colour is that of its mirror reflection in daylight. They and ε are means over polarisations. The film is free-standing and has that mean ε, and the sunlight is AM1.5G. The sphere is far smaller than the wavelength, and a value for a range is a mean over photon energy. The dip is the lowest clear local minimum from 390 to 750 nm, and its place is only rough.", "r²SCAN puts the filled d bands of Ag too high, so any transitions from them begin too low, in a true metal by some tenths of an eV.", "The lowest plasmon is taken as the first energy at which ε₁ rises through zero with an ε₂ under 2, or under 5 if that zero is sharp. The strongest peak of energy loss can lie far higher. Over 8 eV ε₁ often grazes zero, so the plasmon can be many eV wide, and another zero could have counted. Its energy hasn't been tested against measurement."], "structure": {"cell": {"a": 4.846, "b": 6.352, "c": 6.447, "alpha": 111.98, "beta": 105.69, "gamma": 95.01}, "sites": [["Ag", "1a", 0, 0, 0], ["Ag", "2i", 0.1004, 0.8079, 0.3672], ["Zn", "2i", 0.1928, 0.64, 0.7314], ["Zn", "2i", 0.4588, 0.0958, 0.8209], ["Al", "2i", 0.2755, 0.4478, 0.0887], ["Al", "2i", 0.3555, 0.2722, 0.4536]], "relaxed_in": "r²SCAN", "starting_structure": "a calculated one from the Alexandria database"}, "values": {"unscreened_plasma_energy_of_free_electrons_eV": 7.5, "least_unscreened_plasma_energy_over_polarisations_eV": 6.55, "polarisation_of_plasmon_and_onset": "in the direction in which the crystal conducts best", "lowest_plasmon_eV": 12.68, "interband_onset_eV": null, "reflectance_percent": {"450 nm": 73, "550 nm": 79, "633 nm": 83, "650 nm": 83}, "permittivity_at_633_nm": {"ε1": -28, "ε2": 18}, "dip_in_reflectance": {"wavelength_nm": 430, "reflectance_percent": 72}, "interband_ε2": {"0.5 eV": 143, "0.75 eV": 74, "1 eV": 55, "1.25 eV": 43, "1.5 eV": 30, "2 eV": 17, "3 eV": 12, "5 eV": 2.5}, "plasmonic_quality_−ε1/ε2_at_633_nm": 1.5, "colour_CIELAB": {"L*": 91, "a*": 1, "b*": 5, "C*": 5}, "sunlight_absorbed_by_an_opaque_piece_percent": 18, "daylight_through_a_10_nm_film_percent": 19, "width_of_hyperbolic_range_eV": 0.0, "absorption_of_a_small_sphere_in_water_um2_per_um3": {"400 to 700 nm": 9.5, "700 to 1350 nm": 1.6}, "mean_interband_ε2_from_800_to_2500_nm": 61}, "ground_state": {"method": "r²SCAN", "program": "dft", "energy_above_hull_meV_per_atom": 59, "magnetic_order": "none"}, "notes_on_the_results": {"notes": ["The free electrons' plasma energy is 7.50 eV (8.7 at 33° from c, 7.1 at 28° from a and 6.6 at 57° from b). The plasmon is given for light polarised in the direction in which the crystal conducts best. With the transitions between bands, the lowest plasmon lies at 12.68 eV, where that polarisation's ε₁ rises through zero and ε₂, with the free electrons' part, is 0.94.", "For light polarised in the direction in which the crystal conducts best, the ε₂ of the transitions between bands is already over 1 at 0.3 eV, the lowest energy that is looked at, so no onset is given. A clear window, in which it stays under 1 just above the plasmon, is looked for only where the plasmon lies under 5 eV.", "At 633 nm, by axis, ε is −31 + 9.7i at 30° from c, −29 + 21i at 36° from a and −23 + 24i at 47° from b. Depending on the polarisation, the reflectance runs from 77 to 90%, a contrast of 13 points.", "The absorption of a small sphere of it in water has no strong, clear peak between 0.5 and 5 eV, but rises to 127 μm² per μm³ by 5 eV. The sphere's plasmon needs ε₁ near −3.5 and a small ε₂."]}, "run_times": {"this_property": ["r²SCAN single point with independent-particle optics (11 atoms, 378 k-points, 113 bands, k·p interpolation between the k-points): 76 s on 16 vCPUs (AMD EPYC)."]}}